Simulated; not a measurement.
{"material": "amorphous B₇₈Si₁₃H₉ at 1.985 g/cm³", "nominal_atomic_percent": {"B": 78.0, "H": 9.0, "Si": 13.0}, "how_its_cells_were_made": "Learned potentials (NEPs) cooled 6 melts of about 107 atoms (starting temperature 2000 to 2300 K) at 4.5 to 20 K/ps, at the stated density. Of several coolings of each, the amorphous one of lowest energy was annealed by the learned potential PET-MAD. The amorphous ones were 6 from NEP89. VASP, in r²SCAN+rVV10 without spin, then relaxed each glass's atoms at 0 K. Springs hindered gas molecules from forming while it was hot. The density is an input. So fast a quench leaves far more dangling bonds than a real film has, and the composition may really crystallise or unmix.", "cell": "Number 5 of 6. One cell's values scatter about the glass's.", "atoms_in_the_cell": {"B": 83, "H": 9, "Si": 14}, "structure": {"method": "A learned potential's quench, last relaxed in r²SCAN+rVV10 by our DFT code.", "cubic_cell_side_angstrom": 10.282, "positions_angstrom": {"B": [[4.18, 5.08, 5.23], [4.21, 3.32, 5.22], [9.46, 5.11, 7.55], [9.44, 3.17, 8.0], [2.77, 9.74, 4.8], [8.41, 0.46, 7.39], [6.54, 2.89, 0.57], [1.3, 0.2, 3.78], [6.73, 1.89, 9.39], [1.01, 3.27, 0.16], [1.24, 9.92, 7.48], [3.93, 1.72, 10.0], [2.57, 0.3, 6.57], [7.52, 3.27, 2.09], [7.98, 0.69, 9.06], [2.25, 5.22, 7.92], [3.22, 6.41, 4.45], [3.24, 6.17, 2.76], [10.27, 0.66, 4.93], [4.98, 0.85, 8.99], [4.97, 2.43, 6.57], [10.01, 4.43, 0.73], [4.46, 5.08, 2.2], [7.34, 9.58, 8.14], [2.36, 7.87, 4.98], [1.93, 5.97, 9.58], [9.25, 4.74, 3.8], [2.63, 4.53, 2.15], [9.35, 4.84, 9.33], [6.36, 10.25, 9.4], [0.91, 2.6, 8.95], [9.8, 8.66, 5.51], [2.36, 4.2, 9.5], [6.74, 3.62, 3.68], [2.13, 3.47, 8.03], [4.17, 3.46, 2.16], [0.25, 8.56, 7.08], [4.75, 2.91, 0.7], [1.97, 1.09, 5.11], [2.8, 2.45, 4.48], [2.3, 8.65, 6.64], [1.67, 4.15, 6.53], [7.94, 2.16, 7.9], [7.64, 2.66, 4.99], [4.1, 0.97, 7.2], [6.89, 1.91, 6.39], [4.49, 2.35, 8.28], [9.14, 1.86, 4.25], [4.72, 5.98, 3.7], [10.13, 3.89, 6.46], [0.02, 9.38, 3.89], [2.84, 2.63, 2.74], [0.7, 5.68, 6.78], [0.92, 1.08, 6.51], [10.13, 3.19, 3.44], [9.29, 3.47, 5.04], [1.65, 4.75, 0.71], [9.16, 4.05, 2.17], [0.49, 5.72, 8.55], [2.06, 5.24, 3.73], [5.46, 0.73, 6.15], [5.43, 9.85, 7.76], [1.66, 3.56, 3.59], [4.3, 2.39, 3.6], [2.59, 4.11, 5.13], [0.94, 7.37, 6.01], [6.27, 2.98, 7.86], [1.81, 8.85, 3.57], [0.63, 7.88, 4.37], [0.83, 2.63, 7.23], [7.77, 4.84, 2.94], [7.92, 5.15, 8.4], [3.85, 3.4, 9.5], [6.26, 4.78, 8.14], [9.9, 10.19, 6.64], [7.82, 4.45, 4.76], [8.95, 2.23, 2.43], [5.13, 4.06, 3.69], [7.47, 1.97, 3.36], [0.3, 5.92, 10.27], [9.73, 3.17, 9.79], [5.49, 1.38, 0.62], [6.92, 10.2, 6.53]], "H": [[7.17, 9.49, 5.61], [7.68, 8.45, 8.27], [9.47, 9.36, 3.02], [6.27, 9.51, 0.05], [7.33, 5.86, 2.51], [9.95, 8.03, 7.99], [7.17, 7.03, 6.4], [5.63, 6.75, 3.78], [8.71, 8.19, 5.45]], "Si": [[4.45, 5.79, 7.18], [2.53, 7.85, 1.95], [0.58, 7.84, 0.55], [1.34, 1.54, 2.27], [2.99, 7.84, 9.9], [4.06, 8.16, 7.72], [1.27, 9.55, 9.44], [5.48, 4.69, 10.27], [8.73, 1.71, 0.41], [1.95, 1.32, 0.0], [4.64, 0.14, 4.38], [7.32, 5.55, 6.46], [5.84, 0.9, 2.66], [0.33, 6.07, 3.97]]}}, "density": {"method": "It's an input.", "g_per_cm3": 1.98}, "pressure": {"method": "The static pressure at that density, in r²SCAN+rVV10 by our DFT code.", "known_error": "It was within 1.5 GPa of VASP's in 19 films. It depends on the quench, and isn't a prediction of a deposited film's stress.", "gpa": -5.9}, "thermal_conductivity": {"method": "Calculated by the harmonic theory of Allen and Feldman, in r²SCAN+rVV10 without spin, by our plane-wave PAW DFT code. That relaxed the cell's atoms again at its volume, to 0.003 eV/Å, and found its force constants by perturbation theory, at 500 eV and the k-point (¼, ¼, ¼). They were interpolated to 4×4×4 wavevectors, with the long-ranged forces of the Born charges. A mode's diffusivity sums its couplings to the others by the heat flux, and we gave that sum's delta function a Gaussian's standard deviation of 1.9 meV, which is four spacings of the lower half of the modes. The modes have Bose–Einstein statistics, and the structure is frozen at every temperature. Anharmonicity, the long free paths of sound waves, any electrons' heat and a film's interfaces are left out.", "known_error": "It failed its check, and can read far too low. For 17 films of silicon nitride, silicon and carbon at room temperature, it gave a median 0.7 of the measured value, and 0.4 to 1.0 for eight in ten. It told them apart no better than one constant does. Hydrogenated silicon came out at a third of the measured value, and a bulk diamond-like carbon at under a tenth. Three carbon films read 0.8 to 1.5 at room temperature, and 0.4 to 0.9 at 100 K.", "cautions": ["Some of these results are doubtful; see the notes after them."], "at_300_k_w_per_m_k": 0.814, "along_x_y_and_z_at_300_k_w_per_m_k": [0.811, 0.677, 0.954], "by_temperature_w_per_m_k": {"100 K": 0.315, "150 K": 0.491, "200 K": 0.631, "250 K": 0.736, "300 K": 0.814, "400 K": 0.915, "500 K": 0.973, "600 K": 1.01}, "notes_on_the_results": {"cautions": ["In this cell, halving or doubling the Gaussian changes the value at 100 K by 18%."]}}, "dielectric_response": {"method": "Perturbation theory in r²SCAN+rVV10 by our DFT code, on a shifted 2×2×2 mesh, with the ions' part from the harmonic modes at Γ. One soft mode can dominate that part in a cell.", "known_error": "These weren't checked against measurements, and defect levels in a quenched cell's gap can inflate them. In 16 cells the electronic constant was a median 7% above that of a method in VASP, and the static one 11%.", "electronic_dielectric_constant": 11.3, "static_dielectric_constant": 14.3, "mean_born_charges_e": {"B": -0.17, "H": -0.32, "Si": 1.22}}, "run_times": ["r²SCAN+rVV10 relaxation, perturbation theory with a field and Allen–Feldman sums in our DFT code (106 atoms): 432 s on 16 vCPUs (AMD EPYC)."]}